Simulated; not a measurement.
{"title": "Selective deposition: binding and first reactions of MoCl₅ [molybdenum pentachloride] on bare Mo(110)", "notation": "A star marks what is bound to the surface.", "series": [{"series": "Selective deposition: MoCl₅ [molybdenum pentachloride] on each surface", "what_changes": "the surface"}, {"series": "Selective deposition: each precursor on bare Mo(110)", "what_changes": "the precursor"}], "method": {"slab": "The slab was cut from the bulk crystal, with 4 atomic layers. The lowest 2 are held at the bulk's places. For this record DFT relaxed all but the 32 held atoms of the slab's 64 (Mo₆₄), in a periodic cell of 10.89 by 10.89 Å at 109° (1.12 nm²) that is 25 Å high.", "dft": "Plane-wave PAW DFT, with a cutoff of 510 eV (around which the plane waves fade out), a 3×3 mesh of k-points centred on Γ, Gaussian smearing of 0.2 eV and a dipole correction. Each gas is one molecule in a box, at the same cutoff. Structures were converged on r²SCAN+rVV10's own forces, to 0.03 eV/Å unless a doubt says otherwise, by our optimiser, in which a learned potential only chooses the next point. Each energy is then a single point with a search for lower electronic states, magnetic ones included. The values in optB88-vdW, rev-vdW-DF2 and RPBE are such single points on r²SCAN+rVV10's structures, and not those methods' own minima or saddles. RPBE has no dispersion term, so can put a state that dispersion binds, as it does a large adsorbed molecule, far too high.", "search_for_poses": "Poses of the whole molecule were proposed by the learned potential PET-MAD-S 1.6.0 and another learned potential, from 208 starts and by brief heating. DFT relaxed 9 of the lowest. The bound state is the lowest that stayed whole, of those and of the reactions' own starts, and a lower one may exist.", "search_for_reactions": "The sorts of reaction were chosen by rule, from the molecule's groups and the face's sites. Each was searched with the potential PET-MAD (PET-MAD-S 1.6, learned from r²SCAN without spin), with D3(BJ) added, from many docked starts at a few sites of each kind and from the lowest poses, by climbing from half-made bonds and by driving them. DFT followed the likeliest paths of the likeliest sorts, going by their tops and by how firmly their products are held. A product is its own path's, and a lower one may lie at another site. No barrier was searched for between the gas, the bound state and a path's own start. A lower path, or another reaction altogether, may exist.", "warnings": "The optimiser's points go through the program's interface for dynamics, which can warn of a trajectory's energy whenever the search jumps to an unrelated structure. A real change of electronic state at a given structure shows against its single point, and is then listed as a doubt.", "states": "All of these are r²SCAN+rVV10's, unless a key names another method. An atom's number is its place in the cell, and a bonded neighbour is any atom within about 1.3 times the sum of the covalent radii, which at a saddle can be a mere contact. Energies count from the surface before the step, with any arriving gas far away. An imaginary wavenumber is from DFT's curvature along a direction that the optimiser's model gave, so its size is a lower limit. Atoms' moments are Hirshfeld's. Where a molecule has no bound empty level, its LUMO is a state of its box. A d band's centre is taken from 10 eV below the Fermi level to 5 eV above. The dipole is the whole cell's, and is positive where its positive end is on top. Positions are those of the molecule and the atoms that hold it, with the vacuum along +z."}, "known_errors": ["This method's transition states missed our check against measurements: r²SCAN+rVV10 put 18 of 19, mostly of small molecules on silicon and metals, lower against the gas than experiments do, and was off by 0.38 eV on average (76% of their mean size, or 3.7 decades in a rate at 250 °C), and rev-vdW-DF2 by 0.30 eV (59%). A second check judged r²SCAN+rVV10's mean errors by pass marks that we fixed beforehand. Its measurements are mostly of small molecules, and its desorptions mostly of weakly bound ones, near 200 K. The 55 free-energy barriers to desorption from metals were 22% off, mostly too high, which passes, but is no better than guessing one value for all (rev-vdW-DF2 was 30% off, mostly too low, and misses). Without Au and Ag r²SCAN+rVV10's error is 32%, which would miss. The 31 on bare oxides and graphite were 18% off, which passes (rev-vdW-DF2 was 29% off, and misses). The 20 prefactors of desorption were 1.5 decades off, mostly too high, which only just passes, but is no better than guessing one value for all. The 16 free-energy barriers to a first reaction on metals were 26% off, mostly too low, which misses (rev-vdW-DF2 was 26% off, mostly too low, and misses). The 14 free-energy barriers to a layer's decomposition on metals were 51% off, mostly too high, which misses, and is no better than guessing one value for all (rev-vdW-DF2 was 50% off, and misses). The worst was four times too high, in a perfect layer that left its fragments no free site, and 3 more layers gave no value. The 10 chances that a precursor reacts at a collision were 4.2 decades off, too high in 8, which misses, and is no better than guessing one value for all (rev-vdW-DF2 was 4.0 decades off, too high in 8, and misses). About half of those references are our estimates from the dose that saturates a face, whereas the calculation is for its best site. The 12 chances that H₂ or CH₄ reacts at a collision with a metal were 1.6 decades off, too high in 12, which passes (rev-vdW-DF2 was 1.0 decades off, too high in 10, and passes). The 43 full layers' densities were 27% off, which misses. On metals the outcome was right for 42 of 43 molecules that react on heating, and 18 of 27 that leave whole, which misses. Another 5 of its slowest cases hadn't ended. No rate was checked for a precursor of Mo, Ru or Hf, on a native oxide, or for any precursor on a layer.", "In r²SCAN+rVV10, 39 bound states moved by 0.02 eV on average (1% of the binding), and by 0.2 eV at most. The tops of 34 fastest reactions moved by 0.11 eV (11% of the barrier): four were lower by 0.1 to 0.5 eV, and three were higher, the worst by 0.8 and 1.2 eV. Once a slower reaction's top fell by 0.5 eV, which made it the fastest. Both searches share their potentials and their rules for sites, so they can miss the same path.", "Outside the rates, energies are electronic ones, extrapolated to no smearing, with no zero-point, thermal or entropy terms and no spin–orbit coupling. They hold for this slab and coverage, and the slab's size wasn't varied for this case.", "The face is one ideal slab, without steps, defects or impurities other than any that its description names, and it carries one such molecule in each cell.", "These are calculated steps on ideal slabs, and no forecast of whether or where a film grows, even where the methods agree. A rule that we built on such steps called 22 of 50 published cases of selective deposition rightly (44%), where always saying “no selectivity” gets 25."], "doubts": ["Some of these results are doubtful; see the notes after them."], "binding": {"value": {"quantity": "adsorption energy, which is negative where it binds. With its sign turned it's the barrier to desorption, if none lies in the way of adsorption", "eV": {"r²SCAN+rVV10": -6.78, "optB88-vdW": -6.23, "rev-vdW-DF2": -6.31, "RPBE": -4.22}, "agreement": "The slab's 3 methods with dispersion agree on the sign, and span 0.55 eV, or 8% of r²SCAN+rVV10's value. RPBE, without dispersion, has the same sign as r²SCAN+rVV10."}, "relaxed_poses_above_the_lowest_in_r²SCAN+rVV10_eV": "0.00 (it reacted), 0.00 (it reacted), 0.02 (it reacted), 0.05 (it reacted), 0.46 (it reacted), 0.53 (it reacted), 0.53 (it reacted), 0.53 (it reacted), 0.93. These are the relaxations' own energies, before any search for a lower magnetic state.", "held_by": "4 bonds between its Mo and the face's Mo and 8 bonds between its Cl and the face's Mo", "shortest_distances_Å": {"its Mo to the face's Mo": 2.58, "its Cl to the face's Mo": 2.41}, "its_most_stretched_bond": "Mo–Cl, by 16%", "states": {"the surface alone": {"bonded_neighbours_Å": {"Mo50": "10 Mo at 2.65 to 3.15", "Mo51": "10 Mo at 2.65 to 3.14"}, "bader_charges_e": {"Mo50": -0.07, "Mo51": -0.07}, "work_function_eV": 4.74, "d_band_centres_from_the_fermi_level_eV": {"Mo50": -0.34, "Mo51": -0.34}, "dipole_e_Å": 0.08}, "the free molecule": {"bonded_neighbours_Å": {"Mo65": "Cl70 2.22, Cl69 2.24, Cl66 2.24, Cl68 2.31, Cl67 2.31"}, "bader_charges_e": {"Mo65": 2.08}, "moments_muB": {"molecule": 1.0, "Mo65": 0.79}, "homo_lumo_gap_eV": {"r²SCAN+rVV10": 0.49}}, "the bound molecule": {"bonded_neighbours_Å": {"Mo50": "Cl66 2.51, 11 Mo at 2.58 to 3.20", "Mo51": "Cl69 2.52, 11 Mo at 2.59 to 3.19", "Mo65": "Cl70 2.39, Cl67 2.48, Cl68 2.49, Cl69 2.58, Cl66 2.60, Mo50 2.58, Mo51 2.59, Mo62 3.31, Mo55 3.35"}, "bader_charges_e": {"Mo50": 0.15, "Mo51": 0.15, "Mo65": 1.16, "sum over the atoms from the gas": -1.8}, "moments_muB": {"cell": 0.56, "Mo50": -0.1, "Mo51": -0.1, "Mo65": 0.66}, "work_function_eV": 5.54, "dipole_e_Å": -0.45}}, "vibrations": {"method": "r²SCAN+rVV10, harmonic, with imaginary wavenumbers written as negative", "moving_atoms": "Cl5Mo", "zero_point_energy_less_the_reactants_eV": 0.01, "wavenumbers_per_cm": [327, 282, 278, 244, 241, 241, 223, 170, 165, 142, 125, 113, 109, 106, 59, 53, 51, 34]}, "positions_Å": "Mo49 3.67 5.08 12.63; Mo50 2.71 7.68 12.57; Mo51 1.83 10.29 12.57; Mo52 0.87 12.89 12.63; Mo54 5.48 7.65 12.62; Mo55 4.55 10.29 12.70; Mo62 -0.01 7.68 12.71; Mo63 -0.94 10.32 12.62; Mo65 2.25 8.98 14.75; Cl66 3.90 6.97 14.67; Cl67 0.30 7.50 15.09; Cl68 4.20 10.48 15.08; Cl69 0.63 10.98 14.67; Cl70 2.28 8.96 17.14"}, "notes_on_the_binding": ["In optB88-vdW the atoms' moments differ much from r²SCAN+rVV10's in the bound molecule.", "In rev-vdW-DF2 the atoms' moments differ much from r²SCAN+rVV10's in the bound molecule.", "In RPBE the atoms' moments differ much from r²SCAN+rVV10's in the bound molecule."], "reactions": [{"sort": "scission of its Mo–Cl bond", "equation": "MoCl₅ → MoCl₄* + Cl*", "reacting_bonds": {"where_the_path's_search_began": "with the molecule's Mo brought to a Mo atom bonded to ten Mo, and its Cl to a Mo atom bonded to ten Mo", "bonds_to_break": ["Mo65–Cl67"], "pairs_that_the_search_drew_together": ["Mo65–Mo55", "Cl67–Mo56"]}, "outcome": "No barrier was found along this path. DFT followed it downhill to the reacted state. It starts 6.78 eV below the reactants apart, with the gas's nearest atom 2.4 Å from one of the surface's. That took a rough scan of the bonds' lengths out of a shallow minimum, which rose by no more than 0.02 eV.", "values": [{"quantity": "reaction energy with all the products on the surface, from the reactants apart", "eV": {"r²SCAN+rVV10": -7.56, "optB88-vdW": -6.85, "rev-vdW-DF2": -6.98, "RPBE": -4.75}, "agreement": "The slab's 3 methods with dispersion agree on the sign, and span 0.71 eV, or 9% of r²SCAN+rVV10's value. RPBE, without dispersion, has the same sign as r²SCAN+rVV10."}], "notes": ["In optB88-vdW the atoms' moments differ much from r²SCAN+rVV10's in the path's start.", "In rev-vdW-DF2 the atoms' moments differ much from r²SCAN+rVV10's in the path's start.", "In RPBE the atoms' moments differ much from r²SCAN+rVV10's in the path's start."], "states": [{"state": "the path's start", "is": "a minimum", "energy_eV": -6.78, "lengths_Å": {"Mo65–Cl67": 2.59, "Mo65–Mo55": 2.59, "Cl67–Mo56": 2.52}, "bonded_neighbours_Å": {"Mo55": "Cl68 2.52, 11 Mo at 2.59 to 3.20", "Mo56": "Cl67 2.52, 11 Mo at 2.58 to 3.20", "Mo65": "Cl66 2.39, Cl70 2.48, Cl69 2.48, Cl68 2.58, Cl67 2.59, Mo56 2.58, Mo55 2.59, Mo60 3.33, Mo51 3.34", "Cl67": "Mo56 2.52, Mo65 2.59, Mo52 2.68, Mo53 2.80"}, "bader_charges_e": {"Mo55": 0.15, "Mo56": 0.15, "Mo65": 1.16, "Cl67": -0.62, "sum over the atoms from the gas": -1.8}, "moments_muB": {"cell": 0.58, "Mo55": -0.1, "Mo56": -0.1, "Mo65": 0.68, "Cl67": 0.01}, "work_function_eV": 5.54, "dipole_e_Å": -0.45, "other_bonds_since_the_reactants": "Mo51–Mo65, Mo51–Cl69, Mo52–Cl67, Mo53–Cl67, Mo54–Cl68, Mo55–Cl68, Mo56–Mo65, Mo59–Cl68 and 2 more formed"}, {"state": "the path's end", "is": "a minimum", "energy_eV": -7.56, "lengths_Å": {"Mo65–Cl67": 3.85, "Mo65–Mo55": 2.63, "Cl67–Mo56": 2.58}, "bonded_neighbours_Å": {"Mo55": "Cl69 2.61, Cl68 2.76, 11 Mo at 2.63 to 3.27", "Mo56": "Cl67 2.58, 11 Mo at 2.62 to 3.22", "Mo65": "Cl66 2.31, Cl68 2.50, Cl70 2.59, Cl69 2.60, Mo60 2.54, Mo55 2.63, Mo56 2.79, Mo59 3.13", "Cl67": "Mo52 2.51, Mo53 2.52, Mo56 2.58"}, "bader_charges_e": {"Mo55": 0.22, "Mo56": 0.29, "Mo65": 0.87, "Cl67": -0.62, "sum over the atoms from the gas": -2.19}, "work_function_eV": 4.95, "dipole_e_Å": -0.08, "other_bonds_since_the_reactants": "Mo51–Cl69, Mo52–Cl67, Mo53–Cl67, Mo54–Cl68, Mo55–Cl68, Mo55–Cl69, Mo56–Mo65, Mo59–Mo65 and 4 more formed"}], "positions_Å": {"the path's end": "Mo51 1.79 10.30 12.65; Mo52 0.87 12.85 12.60; Mo53 2.72 15.43 12.60; Mo54 5.46 7.66 12.60; Mo55 4.48 10.22 12.67; Mo56 3.73 12.82 12.70; Mo59 7.24 10.24 12.60; Mo60 6.35 12.90 12.64; Mo64 9.10 12.78 12.66; Mo65 5.38 11.69 14.65; Cl66 4.80 13.05 16.43; Cl67 2.19 13.85 14.49; Cl68 6.13 9.31 14.68; Cl69 3.09 10.47 14.87; Cl70 7.71 12.82 14.83"}}], "rates": {"about": "Rates are by transition-state theory, from each named method's energies on r²SCAN+rVV10's structures, with a value for each temperature. The spread is the range of the methods' logarithms. rev-vdW-DF2 and optB88-vdW are close kin, so their agreement shows little. Gases are ideal, with their translation, rigid rotation, symmetry number and spin. Calculated vibrations are r²SCAN+rVV10's harmonic ones, of the whole molecule and of the surface's light atoms that it engages. A small imaginary one counts as real, and any under 50 cm⁻¹ is raised to that. Every site is taken to cover 0.2 nm², to match the calculated one, to ignore its neighbours and to trap each molecule that strikes it while it's empty. Desorption follows from that by detailed balance. “At once” marks a constant over kT/h, about 10¹³ s⁻¹, where this theory fails and no spread is given. A reaction's rate is how fast an unreacted site is converted for good, if that were its only reaction. A product can fall back until its by-product leaves, or until a further step uses it up, which is assumed to take a second. Only the time that a site spends unreacted is counted, so a rate can exceed that step's. A reaction with no barrier, whose product lies below the bound molecule, is taken straight from the gas, with no wait as that molecule, so its rate is an upper limit. The rate includes the wait for a molecule, so it can't exceed the collisions, and methods that all reach that limit may still differ on the barrier. Tunnelling, other conformers and a weakly bound molecule's free gliding are left out, so the spread isn't the whole error. These are single steps on an ideal face, and not rates of growth.", "celsius": [150, 250, 350, 450], "gas_pressure_Pa": 10, "log10_collisions_with_a_site_per_second": [4.2, 4.1, 4.1, 4.1], "the_whole_molecule": {"vibrations": "calculated", "entropy_of_adsorption_J_per_mol_K_at_250_C_and_1_bar": -188, "desorption": {"log10_prefactor_per_second_at_250_C": 17.7, "arrhenius_activation_energy_eV_at_250_C": {"r²SCAN+rVV10": 6.68, "rev-vdW-DF2": 6.2, "optB88-vdW": 6.13}, "log10_rate_constant_per_second": {"r²SCAN+rVV10": [-61.8, -46.6, -36.3, -28.9], "rev-vdW-DF2": [-56.2, -42.0, -32.5, -25.6], "optB88-vdW": [-55.3, -41.3, -31.8, -25.0], "spread": [6.5, 5.3, 4.5, 3.9]}}, "log10_share_of_sites_taken_if_it_did_not_react": {"r²SCAN+rVV10": [0.0, 0.0, 0.0, 0.0], "rev-vdW-DF2": [0.0, 0.0, 0.0, 0.0], "optB88-vdW": [0.0, 0.0, 0.0, 0.0], "spread": [0.0, 0.0, 0.0, 0.0]}}, "reactions": [{"equation": "MoCl₅ → MoCl₄* + Cl*", "note": "No barrier was found on the path to its product, so its rate is an upper limit.", "vibrations": "calculated", "log10_chance_that_a_colliding_molecule_reacts_before_it_leaves": {"r²SCAN+rVV10": [0.0, 0.0, 0.0, 0.0], "rev-vdW-DF2": [0.0, 0.0, 0.0, 0.0], "optB88-vdW": [0.0, 0.0, 0.0, 0.0], "spread": [0.0, 0.0, 0.0, 0.0]}, "log10_rate_per_site_per_second": {"r²SCAN+rVV10": [4.2, 4.1, 4.1, 4.1], "rev-vdW-DF2": [4.2, 4.1, 4.1, 4.1], "optB88-vdW": [4.2, 4.1, 4.1, 4.1], "spread": [0.0, 0.0, 0.0, 0.0]}}]}, "notes_on_the_results": {"doubts": ["The search for poses also met a reacted state (MoCl₅ → MoCl₃* + Cl* + Cl*) at about -7.7 eV in r²SCAN+rVV10, below the bound molecule and every product on the surface that is given. No path to it is given, so the molecule may be held more firmly than these values and rates suggest."]}, "run_times": ["placing of the adsorbate's starts, by geometry alone: 2 s on 4 vCPUs (AMD EPYC).", "relaxations with a learned potential, and not DFT, 2 runs (70 atoms): 2 to 33 s each on one shared H100.", "anneals by molecular dynamics, and relaxations with a learned potential, and not DFT, 2 runs (70 atoms): 40 to 67 s each on one shared H100.", "search for poses with the learned potential PET-MAD-S 1.6.0 and D3 (70 atoms): 448 s on 16 vCPUs (AMD EPYC).", "r²SCAN+rVV10 relaxation, with the learned potential PET-MAD choosing the steps (64 atoms): 94 s on 16 vCPUs (AMD EPYC).", "r²SCAN+rVV10 single point, with a search for lower electronic states (64 atoms): 466 s on 16 vCPUs (AMD EPYC).", "r²SCAN+rVV10 relaxation of a molecule in the DFT code, with the learned potential PET-MAD choosing the steps (6 atoms): 102 s on 8 vCPUs (AMD EPYC).", "r²SCAN+rVV10 single point of a molecule in the DFT code, with a search for lower electronic states (6 atoms): 49 s on 8 vCPUs (AMD EPYC).", "r²SCAN+rVV10 relaxation, with the learned potential PET-MAD choosing the steps, 9 runs (70 atoms): 365 to 956 s each on 32 vCPUs (AMD EPYC).", "r²SCAN+rVV10 single point, with a search for lower electronic states, 3 runs (70 atoms): 193 to 285 s each on 32 vCPUs (AMD EPYC).", "search for the step's paths with the learned potential PET-MAD and D3(BJ) (70 atoms): 681 s on 16 vCPUs (Intel Xeon).", "r²SCAN+rVV10 search for saddles and their ends in the DFT code, with the learned potential PET-MAD choosing the steps (70 atoms): 9,373 s on 32 vCPUs (AMD EPYC).", "rev-vdW-DF2 single point of a molecule in the DFT code, with a search for lower electronic states (6 atoms): 35 s on 8 vCPUs (AMD EPYC).", "optB88-vdW single point of a molecule in the DFT code, with a search for lower electronic states (6 atoms): 52 s on 8 vCPUs (AMD EPYC).", "RPBE single point of a molecule in the DFT code, with a search for lower electronic states (6 atoms): 34 s on 8 vCPUs (Intel Xeon).", "rev-vdW-DF2 single point, with a search for lower electronic states (64 atoms): 312 s on 16 vCPUs (AMD EPYC).", "optB88-vdW single point, with a search for lower electronic states (64 atoms): 311 s on 16 vCPUs (AMD EPYC).", "RPBE single point, with a search for lower electronic states (64 atoms): 342 s on 16 vCPUs (AMD EPYC).", "rev-vdW-DF2 single points on 2 structures in the DFT code, with a search for lower electronic states (70 atoms): 300 s on 32 vCPUs (AMD EPYC).", "optB88-vdW single points on 2 structures in the DFT code, with a search for lower electronic states (70 atoms): 243 s on 32 vCPUs (AMD EPYC).", "RPBE single points on 2 structures in the DFT code, with a search for lower electronic states (70 atoms): 265 s on 32 vCPUs (AMD EPYC).", "r²SCAN+rVV10 force constants by finite differences in the DFT code (70 atoms): 1,403 s on 32 vCPUs (AMD EPYC).", "r²SCAN+rVV10 force constants by finite differences in the DFT code (6 atoms): 429 s on 8 vCPUs (AMD EPYC).", "rev-vdW-DF2 single point, with a search for lower electronic states (70 atoms): 113 s on 32 vCPUs (AMD EPYC).", "optB88-vdW single point, with a search for lower electronic states (70 atoms): 130 s on 32 vCPUs (AMD EPYC).", "RPBE single point, with a search for lower electronic states (70 atoms): 133 s on 32 vCPUs (AMD EPYC).", "r²SCAN+rVV10 force constants by finite differences in the DFT code (70 atoms): 1,061 s on 16 vCPUs (AMD EPYC)."]}